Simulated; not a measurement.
{"formula": "LaSc2Se4", "space_group": "Cmcm", "property": "relaxed structure and formation energy", "method": {"name": "r²SCAN", "program": "dft", "known_error": "On compounds other than oxides and halides in our tests, it missed measured formation enthalpies by 0.06 eV per atom and volumes by 1.6% on average. Its competing phases and elements may have used any of our builds. Put on one zero, their energies agreed within 0.13 meV per atom in nine of ten, but about one magnetic run in fifty ended in another state."}, "notes": ["A learned potential took the relaxation's first steps, and DFT finished it. No distortion of lower symmetry was looked for, except any that an order of spins or orbitals brings, so the crystal may be unstable against one.", "The hull is built from a list of measured and predicted phases of these elements, in the same method. Most of those were relaxed by a learned potential and then loosely by DFT, which in a few left the potential's cell as it was.", "In our tests the cohesive energies of 22 transition metals missed by 0.4 eV per atom on average, and a compound carries its elements' errors in proportion.", "The states at the Fermi level are averaged over about 0.1 eV.", "A label such as Se1 counts that element's sites, in the structure's order."], "structure": {"cell": {"a": 3.981, "b": 12.804, "c": 13.352}, "sites": [["La", "4c", 0, 0.1192, 0.25], ["Sc", "8f", 0, 0.3713, 0.0624], ["Se", "4a", 0, 0, 0], ["Se", "4c", 0, 0.4449, 0.25], ["Se", "8f", 0, 0.2688, 0.6146]], "relaxed_in": "r²SCAN", "before_relaxation": {"source": "a calculated one from the Alexandria database", "space_group": "Cmcm", "cell": {"a": 3.99, "b": 12.814, "c": 13.385}, "sites": [["La", "4c", 0, 0.1191, 0.25], ["Sc", "8f", 0, 0.3711, 0.0624], ["Se", "4a", 0, 0, 0], ["Se", "4c", 0, 0.4447, 0.25], ["Se", "8f", 0, 0.269, 0.6154]]}}, "values": {"formation_energy_eV_per_atom": -2.089, "energy_above_hull_meV_per_atom": 8, "cohesive_energy_eV_per_atom": 5.25, "band_gap_eV": 0.0, "states_at_fermi_level_per_eV_per_atom": 0.38, "unenhanced_sommerfeld_coefficient_mJ_per_K2_per_mol_of_atoms": 0.9, "density_g_per_cm3": 5.32, "volume_Å3_per_atom": 24.31, "magnetic_order": "none", "dimensions_of_bonding": 3, "is_polar": false, "nearest_neighbours_Å": {"Sc–Se": 2.68, "La–Se": 2.99}, "neighbours": {"La": "8 Se (2 at 2.99, 4 at 3.05 and 2 at 3.67 Å) [1 more Se at 4.17 Å]", "Sc": "6 Se at 2.68 to 2.77 Å [ScSe₆ octahedron, angles 85 to 94°]", "Se1": "4 Sc at 2.72 Å and 2 La at 3.67 Å", "Se2": "2 Sc at 2.68 Å (139° apart) and 2 La at 2.99 Å", "Se3": "3 Sc (1 at 2.70 and 2 at 2.77 Å) and 2 La at 3.05 Å"}, "shortest_distances_of_other_pairs_Å": {"Sc–Sc": 3.69, "La–La": 3.98}, "lowest_mixture_of_other_formulas": [{"formula": "Sc5Se6", "space_group": "C2/m", "share_of_atoms": 0.524, "formation_energy_eV_per_atom": -1.941, "structure_is_from": "Alexandria"}, {"formula": "La3ScSe6", "space_group": "Pnnm", "share_of_atoms": 0.476, "formation_energy_eV_per_atom": -2.268, "structure_is_by_analogy": true}], "energy_above_that_mixture_meV_per_atom": 8}, "notes_on_the_results": {"notes": ["Through its 8 Se, La shares faces with 2 La, edges with 10 Sc, and corners with 2 La and 4 Sc. Through its 6 Se, Sc shares edges with 5 La and 5 Sc, and corners with 2 La and 3 Sc (Sc–Se–Sc 139 to 180°).", "The formation energy is relative to double hcp La, hcp Sc (ferromagnetic in r²SCAN, unlike the real metal; the moments lower that metal by about 40 meV per Sc atom) and trigonal Se.", "Another structure of this formula, one built by analogy with a form of EuSc₂Se₄, in space group Pnma, lies 2 meV per atom below the crystal, which counts as a tie, and has nearly the same volume.", "The relaxed crystal is itself among the listed phases, one from Alexandria.", "No lower state came from starting with parallel spins."]}, "run_times": {"relaxation_and_ground_state": ["The learned potential PET-MAD, first guess at the structure, which DFT may not use (14 atoms): 10 s on 4 vCPUs (AMD EPYC).", "r²SCAN single point, 5 runs (14 atoms): from 10 s (96 k-points, light settings) to 38 s (96 k-points, spin-polarised, light settings) on 4 vCPUs, summing to 1.9 min.", "r²SCAN relaxation (14 atoms, 180 k-points, 5 steps): 18 s on 16 vCPUs (AMD EPYC).", "r²SCAN single point with band energies (14 atoms, 180 k-points, bands at 124 k-points): 54 s on 4 vCPUs (AMD EPYC 9R14).", "Together these used 17 vCPU-minutes."]}}